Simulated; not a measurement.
{"formula": "C12H10CoN6O6", "space_group": "P2_1/c", "property": "effective masses", "method": {"name": "r²SCAN+rVV10 without spin–orbit coupling or phonons, as the bare bands' conductivity masses, averaged over each edge's carriers at 300 K", "program": "The DFT code and BoltzTraP2 26.3.1"}, "notes": ["A carrier's mass is the harmonic mean over directions.", "The distance to the next band is the least at one k-point, among the states within 0.1 eV of the edge.", "A density-of-states mass is that of one band with both spins which would hold as many carriers.", "The moments are held in their order, which a real crystal may have lost at 300 K. Another order, even of nearly the same energy, can halve or double a heavy mass.", "Values are capped at 50 mₑ. A heavier mass is only rough, and the interpolation's noise can make it far too light.", "Coordinates of k are in the reciprocal axes of the conventional cell.", "The remaining notes are on the crystal's structure and ground state.", "Without a U, the gap in r²SCAN+rVV10 of a compound with moments on an open d shell can be several times too narrow.", "r²SCAN+rVV10 can choose the wrong magnetic order, or give one to a crystal that really has none."], "caution": "Some of these results are doubtful; see the notes after them.", "structure": {"cell": {"a": 7.071, "b": 9.737, "c": 10.273, "beta": 100.68}, "sites": [["Co", "2a", 0, 0, 0], ["C", "4e", 0.2024, 0.0688, 0.273], ["C", "4e", 0.2615, 0.0258, 0.7955], ["C", "4e", 0.3103, 0.0142, 0.5138], ["C", "4e", 0.3577, 0.0369, 0.3904], ["C", "4e", 0.3622, 0.6402, 0.4217], ["C", "4e", 0.4503, 0.5221, 0.1219], ["O", "4e", 0.0103, 0.2158, 0.9964], ["O", "4e", 0.1054, 0.1764, 0.2776], ["O", "4e", 0.1819, 0.5174, 0.6808], ["N", "4e", 0.238, 0.532, 0.4076], ["N", "4e", 0.3929, 0.5451, 0.2444], ["N", "4e", 0.4598, 0.6525, 0.325], ["H", "4e", 0.0696, 0.2412, 0.4267], ["H", "4e", 0.0775, 0.2395, 0.0845], ["H", "4e", 0.1611, 0.0188, 0.5252], ["H", "4e", 0.1921, 0.1186, 0.7536], ["H", "4e", 0.3776, 0.7103, 0.5043]], "relaxed_in": "r²SCAN+rVV10", "starting_structure": "a measured one from the Crystallography Open Database"}, "values": {"electron_mass_mₑ": 3.3, "electron_masses_by_direction_mₑ": {"at 12° from c": 1.6, "at 12° from the normal to the bc plane": 3.3, "along b": "over 50"}, "electron_mass_within_layers_mₑ": 2.2, "electron_density_of_states_mass_mₑ": 3.4, "effective_density_of_conduction_states_at_300_K_per_cm3": 1.6e+20, "conduction_bottom_at": "zone-boundary point k = (0.5, 0, 0)", "distance_to_the_next_conduction_band_of_its_spin_eV": 0.0, "distance_to_the_conduction_bottom_of_the_other_spin_eV": 0.4, "hole_mass_mₑ": "over 50", "hole_masses_by_direction_mₑ": {"at 2° from a": "over 50", "at 2° from the normal to the ab plane": "over 50", "along b": "over 50"}, "hole_mass_within_layers_mₑ": "over 50", "hole_density_of_states_mass_mₑ": 18, "effective_density_of_valence_states_at_300_K_per_cm3": 2e+21, "valence_top_at": "Γ", "distance_to_the_next_valence_band_of_its_spin_eV": 0.0, "distance_to_the_valence_top_of_the_other_spin_eV": 0.4}, "ground_state": {"method": "r²SCAN+rVV10", "program": "dft", "energy_above_hull_meV_per_atom": 216, "magnetic_order": "ferromagnetic", "kind_of_order_is_decided_in_this_method": false}, "notes_on_the_results": {"notes": ["Electrons, whose edge lies at the zone-boundary point k = (0.5, 0, 0): 1.64 mₑ at 12° from c, 3.32 at 12° from the normal to the bc plane and 270 along b, with a harmonic mean of 3.28. Within the layers the mass runs from 1.64 mₑ at 12° from c to 3.32 at 12° from the normal to the bc plane, with a harmonic mean of 2.20. Their density-of-states mass, that of one band with both spins which would hold as many carriers as all their valleys do, is 3.39 mₑ. At the edge's own wavevector, the next band of its spin lies 0.02 eV higher. Among the states within 0.1 eV of the edge, that vertical distance falls to zero. The other spin's edge lies about 0.40 eV higher.", "Holes, whose edge lies at Γ: 290 mₑ at 2° from a, 1000 at 2° from the normal to the ab plane and 5000 along b, with a harmonic mean of 650. Within the layers the mass runs from 290 mₑ at 2° from a to 990 at 2° from the normal to the ab plane, with a harmonic mean of 450. Their density-of-states mass, that of one band with both spins which would hold as many carriers as all their valleys do, is 18.3 mₑ. At the edge's own wavevector, the next band of its spin lies 0.01 eV lower. Among the states within 0.1 eV of the edge, that vertical distance falls to zero. The other spin's edge lies about 0.40 eV lower.", "The gap of these bands, 1.61 eV, is well under HSE06's, 3.79, but HSE06 can overstate the gaps of such compounds, so either may be the nearer.", "The remaining notes are on the crystal's structure and ground state.", "The magnetic order is undecided, since the lowest states are too close to rank with confidence. The spins lie 7.1 Å or more apart and hardly couple, so they would be paramagnetic at all but the lowest temperatures."], "on_the_method": {"known_error": "We have no test on magnets or on bands as narrow as its electrons' and holes', whose masses depend strongly on the functional, and whose real carriers often hop as small polarons."}}, "run_times": {"this_property": ["r²SCAN+rVV10 single point with band energies, 5 runs (70 atoms, 60 k-points, spin-polarised): from 75 s (bands at 26 k-points) to 4.0 min (bands at 320 k-points) on 16 vCPUs (AMD EPYC), summing to 13 min.", "BoltzTraP2, band interpolation and Boltzmann transport (70 atoms, 12 bands, 265 irreducible k-points): 3 s on 4 vCPUs (Intel Xeon).", "Together these used 3.6 vCPU-hours."]}}